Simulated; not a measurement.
{"formula": "C14H18N2OS", "space_group": "P-1", "property": "spin–orbit splittings at the band edges", "method": {"name": "r²SCAN with spin–orbit coupling", "program": "dft", "known_error": "In our tests on 11 semiconductors with no atom heavier than tellurium, r²SCAN's split-off energies were typically 5% under the measured ones (in Carrier and Wei, arXiv:cond-mat/0403409), while its gaps are usually too narrow, and its spin splittings have had only one test against measurement (Sakano et al., arXiv:1205.3005)."}, "notes": ["The bands, and so the gap, were made self-consistent with spin–orbit coupling, with no atom moved.", "The crystal has an inversion, which with time reversal keeps every level twofold, so no band's spins are split.", "Coordinates of k are in the reciprocal axes of the conventional cell.", "The remaining notes are on the crystal's structure and ground state.", "In a crystal of molecules, the gap in r²SCAN+rVV10 was typically 35 to 45% narrower than by G₀W₀ in our tests."], "structure": {"cell": {"a": 8.613, "b": 9.254, "c": 10.414, "alpha": 65.94, "beta": 78.52, "gamma": 64.09}, "sites": [["C", "2i", 0.0363, 0.4644, 0.3127], ["C", "2i", 0.0367, 0.9353, 0.7046], ["C", "2i", 0.0971, 0.2907, 0.4269], ["C", "2i", 0.1065, 0.7095, 0.1646], ["C", "2i", 0.1236, 0.4538, 0.7366], ["C", "2i", 0.1898, 0.2774, 0.8473], ["C", "2i", 0.2336, 0.2832, 0.9803], ["C", "2i", 0.3208, 0.7694, 0.6443], ["C", "2i", 0.3353, 0.4424, 0.2922], ["C", "2i", 0.352, 0.1548, 0.7948], ["C", "2i", 0.3808, 0.7287, 0.7748], ["C", "2i", 0.3962, 0.4048, 0.4208], ["C", "2i", 0.4324, 0.7012, 0.5469], ["C", "2i", 0.4468, 0.3766, 0.195], ["H", "2i", -0.0041, 0.2422, 0.4547], ["H", "2i", 0.0282, 0.8282, 0.7994], ["H", "2i", 0.0871, 0.9886, 0.3462], ["H", "2i", 0.089, 0.0847, 0.9505], ["H", "2i", 0.0746, 0.0162, 0.7335], ["H", "2i", 0.1221, 0.3709, 0.0205], ["H", "2i", 0.1286, 0.298, 0.5202], ["H", "2i", 0.2125, 0.5175, 0.6954], ["H", "2i", 0.2135, 0.1982, 0.3954], ["H", "2i", 0.2769, 0.1547, 0.0627], ["H", "2i", 0.3385, 0.3274, 0.9545], ["H", "2i", 0.2972, 0.7781, 0.853], ["H", "2i", 0.3087, 0.4578, 0.4958], ["H", "2i", 0.3272, 0.1475, 0.6994], ["H", "2i", 0.3829, 0.7323, 0.4468], ["H", "2i", 0.3952, 0.0251, 0.8754], ["H", "2i", 0.3993, 0.4094, 0.0938], ["H", "2i", 0.4558, 0.1999, 0.7729], ["O", "2i", 0.1558, 0.873, 0.6038], ["N", "2i", 0.0547, 0.2095, 0.8807], ["N", "2i", 0.156, 0.544, 0.2601], ["S", "2i", 0.2444, 0.8105, 0.1092]], "relaxed_in": "r²SCAN+rVV10", "starting_structure": "a measured one from the Crystallography Open Database"}, "values": {"r²SCAN_gap_without_the_coupling_eV": 3.43, "r²SCAN_gap_with_the_coupling_eV": 3.43, "valence_top_at": "zone-boundary point k = (0, 0.5, 0.5)", "conduction_bottom_at": "Γ", "valence_spin_splitting_meV": 0, "valence_spin_splitting_coefficient_α_eV_Å": 0, "conduction_spin_splitting_meV": 0, "conduction_spin_splitting_coefficient_α_eV_Å": 0}, "ground_state": {"method": "r²SCAN+rVV10", "program": "dft", "energy_above_hull_meV_per_atom": 169, "magnetic_order": "none"}, "notes_on_the_results": {"notes": ["Without the coupling, neither edge is a threefold level that lies clear of the other bands, so no split-off energy is given.", "The remaining notes are on the crystal's structure and ground state.", "Its volume ends 5% smaller than in the measured structure from which it began. The calculation leaves out thermal and zero-point expansion."]}, "run_times": {"this_property": ["r²SCAN single point, 2 runs (72 atoms): 11 s (18 k-points) and 23 s (60 k-points) on 16 vCPUs (Intel Xeon).", "r²SCAN single point with band energies, 3 runs (72 atoms, 18 k-points): from 19 s (bands at 30 k-points) to 51 s (bands at 97 k-points) on 16 vCPUs (Intel Xeon), summing to 96 s.", "r²SCAN+SOC single point with band energies (72 atoms, 18 k-points, with a search for the band edges over many further k-points): 54 s on 16 vCPUs (Intel Xeon).", "Together these used 49 vCPU-minutes."]}}